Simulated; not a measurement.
{"property": "adsorption energy", "adsorbate": "BuSH", "adsorbate_name": "butanethiol", "adsorbate_formula": "C4H10S", "surface": "TiN(111), with a full layer of O in the places of the next N", "series": ["Adsorption of H2S and the thiols, RSH, on TiN(111), with a full layer of O in the places of the next N, changing the group R", "Adsorption of butyl compounds, BuX, on TiN(111), with a full layer of O in the places of the next N, changing the head group X", "Adsorption of BuSH on TiN(111), changing how the surface is ended"], "definition": "The energy of the slab with one adsorbate, less those of the relaxed clean slab and the free adsorbate, so that a negative one means binding. It has no zero-point, thermal or spin–orbit term.", "method": "Plane-wave PAW DFT, with a dipole correction and Gaussian smearing of 0.2 eV, extrapolated to none. r²SCAN+rVV10 relaxed the slabs at a cutoff of 570 eV with a shifted 2×2 mesh, and their energies are single points with a shifted 3×3 mesh. rev-vdW-DF2 and vdW-DF2 each relaxed the lowest structure and its references again, with no search of its own (so a looser form may be lower in it) and with the slab scaled to its own lattice, at 510 eV (570 for vdW-DF2). The free adsorbate is in a box, at Γ with 0.01 eV of smearing, relaxed from a conformer that the learned potential OrbMol chose. The DFT code's cutoffs are the middle of a smooth edge, and its single points have its search for lower electronic states. The slab's runs have no spin.", "slab": "The slab was cut from the bulk crystal, with 7 atomic layers, of which 4 are Ti. The lowest 3 are held at the bulk's places. A held layer of O covers its back. Its cell has 48 Ti, 36 N and 24 O, and one adsorbate on one side, which is 1.08 per nm².", "search": "The learned potential PET-MAD with D3 and another learned potential proposed poses from 240 starts and 48 further moves. DFT took a few steps in 10 trials, and went on to relax 4. The search was for the whole molecule, and didn't look for its reactions, whose products may lie much lower. Starts were put in contact, so a barrier may lie between the gas and a structure here.", "known_errors": "This sort of face wasn't checked against measurements. On others r²SCAN+rVV10 mostly bound small adsorbates too strongly, with mean errors of 23% for atoms, radicals and CO on bare metals, 31% for other molecules there and 41% on bare conducting compounds. Against the RPA on its own structures, on Cu, Ru, Mo and TiN, r²SCAN+rVV10 bound molecules more strongly by 0.42 eV on average (44%, in 38 cases), and atoms and radicals by 0.45 eV (12%, in 17). rev-vdW-DF2 did so by 21% and 13%. In 70 random cases, two searches that were at least as thorough as this one differed by over 0.05 eV in five (by up to 1.2 eV, or about 50%), and in a sixth only one of them found a minimum with the molecule whole. So a lower structure is missed in a few per cent or more. In 25 cases, 1.3 to 2 times the area moved the energy by 0.02 eV on average (1%), and 0.19 at most. On ten metallic faces two more held layers moved CO's and O's energies by 0.06 eV on average (2%), and by 0.13 at most.", "notes": ["The full, ordered layer is an idealised ending."], "doubts": ["Some of these results are doubtful; see the notes after them."], "adsorption_energy_eV": {"r²SCAN+rVV10": -0.62, "rev-vdW-DF2": -0.54, "vdW-DF2": -1.12}, "agreement": "The 3 functionals agree on the sign. They span 0.58 eV, or 94% of r²SCAN+rVV10's value.", "log10_of_the_desorption_rate_per_s": {"about": "Only an estimate, which takes the binding energy for the barrier. Its prefactor of 1e16 per second is assumed, and could be off by two or three powers of ten. Each 0.1 eV of error in the energy is about another, and r²SCAN+rVV10 mostly binds too strongly, so the true rate is probably higher, and may lie outside the range. A reaction may come first.", "150 °C": {"r²SCAN+rVV10": 9, "range_over_the_functionals": [3, 10]}, "300 °C": {"r²SCAN+rVV10": 11, "range_over_the_functionals": [6, 11]}}, "in_r²SCAN+rVV10": {"geometry": {"about": "A bond here is a distance within 0.4 Å of the sum of two covalent radii, or 0.3 Å with H.", "binding": "Its S is bonded to 1 Ti of the surface.", "bonds_to_the_surface": {"adsorbate S (which had bonds to 1 C and 1 H) to surface Ti (which had 3 N and 3 O among its neighbours)": {"ang": [2.68], "bond_index_ICOBI": [0.44]}}, "height_of_its_lowest_S_over_the_outermost_O_ang": 2.31, "angles_free_and_adsorbed_deg": {"at its bonded S": [[96.6], [98.0]]}, "largest_move_in_the_slab_but_for_H_ang": {"Ti": 0.57}, "shortest_distance_to_its_periodic_images_ang": 5.01}, "parts_of_the_energy_eV": {"straining_the_slab": 0.6, "straining_the_adsorbate": 0.04, "between_its_periodic_images_without_the_slab": -0.01, "joining_the_two_in_those_shapes": -1.25}, "rVV10's_term_within_the_whole_eV": -0.43, "bader_charges_e": {"net_on_the_adsorbate's_atoms": 0.19, "at_its_closest_bonds_before_and_after": {"adsorbate S (which had bonds to 1 C and 1 H)": [0.0, 0.03], "surface Ti (which had 3 N and 3 O among its neighbours)": [2.09, 2.16]}}, "dipole_of_the_free_adsorbate_debye": 1.87, "work_function_clean_and_covered_eV": [5.64, 4.45], "d_band_centre_of_the_clean_site_from_the_fermi_level_eV": {"Ti": 0.69}, "other_relaxed_structures": [{"binding": "No atom of it is within bonding distance of the surface, and it has no ordinary hydrogen bond.", "energy_from_the_same_zero_eV": -0.53}], "structure": {"about": "In Å, from the slab's nearest atom, with z along the outward normal.", "cell_ang": [[10.347, 0.0, 0.0], [-5.174, 8.961, 0.0], [0.0, 0.0, 30.0]], "adsorbate": ["C 5.01 -1.50 3.32", "C 3.49 -1.45 3.24", "C 2.97 -0.04 2.96", "C 1.45 -0.02 2.83", "S 0.90 1.63 2.29", "H 5.45 -1.14 2.38", "H 5.38 -0.87 4.13", "H 5.37 -2.51 3.48", "H 3.05 -1.82 4.18", "H 3.14 -2.12 2.45", "H 3.28 0.64 3.76", "H 3.43 0.33 2.04", "H 0.97 -0.23 3.79", "H 1.11 -0.75 2.10", "H -0.43 1.43 2.40"], "nearest_atoms_of_the_slab": ["O 0.00 0.00 0.00", "O 2.70 1.55 0.00", "O 2.62 -1.43 -0.04", "Ti 0.90 1.56 -0.39", "O 5.22 0.07 -0.04", "O -0.01 3.12 0.01", "O 5.20 -2.91 -0.03", "Ti 3.50 0.04 -1.05", "Ti 0.91 -1.44 -1.05", "O -2.56 1.55 -0.03", "O 0.02 -2.93 -0.03", "O 7.79 -1.44 -0.03", "O 2.62 -4.40 -0.03", "Ti 6.07 -1.42 -0.99", "Ti 3.49 -2.92 -0.91", "O 5.21 3.05 -0.04"]}}, "as_the_other_functionals_relaxed_it": {"rev-vdW-DF2": {"lattice_longer_by_percent": 0.1, "bond_from_its_S_to_Ti_ang": 2.71}, "vdW-DF2": {"lattice_longer_by_percent": 2.5, "binding": "Its S is bonded to 1 Ti of the surface. Within the slab 3 Ti–N bonds opened.", "bond_from_its_S_to_Ti_ang": 2.58}}, "orbital_levels_from_the_vacuum_eV": {"about": "An empty level within 1.2 eV of the vacuum is left out.", "r²SCAN+rVV10": {"free_adsorbate": {"highest_filled": -5.72}}}, "notes_on_the_results": {"doubts": ["In vdW-DF2 the adsorbate moved the slab otherwise than in r²SCAN+rVV10, by up to 1.0 Å."]}, "runs_below": "They are those on the slab with its adsorbate, and any that ran out of memory. The references' had like inputs, and are left out with their warnings. The first steps were stopped after six on purpose, which the DFT code can call a failure.", "run_times": ["relaxations with a learned potential, and not DFT (123 atoms): 37 s on one shared H100.", "search for poses with the learned potential PET-MAD-S 1.6.0 and D3 (123 atoms): 1,502 s on 16 vCPUs (AMD EPYC).", "r²SCAN+rVV10 first steps from several poses in the DFT code, 3 runs (123 atoms): 421 to 997 s each on 8 vCPUs (AMD EPYC).", "r²SCAN+rVV10 relaxation, 4 runs (123 atoms): 105 to 1,137 s each on 8 vCPUs (AMD EPYC, Intel Xeon).", "run in the DFT code that needed more memory, 2 runs: 558 to 771 s each on 8 vCPUs (AMD EPYC).", "r²SCAN+rVV10 single point (123 atoms): 904 s on 16 vCPUs (Intel Xeon).", "r²SCAN+rVV10 single point, 2 runs (123 atoms): 508 to 1,519 s each on 8 vCPUs (AMD EPYC, Intel Xeon).", "rev-vdW-DF2 relaxation (123 atoms): 208 s on 8 vCPUs (AMD EPYC).", "rev-vdW-DF2 single point (123 atoms): 131 s on 8 vCPUs (AMD EPYC).", "vdW-DF2 relaxation (123 atoms): 896 s on 8 vCPUs (AMD EPYC).", "vdW-DF2 single point (123 atoms): 161 s on 8 vCPUs (AMD EPYC)."]}